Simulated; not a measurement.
{"formula": "ScRhIn2", "space_group": "I4/mmm", "property": "optical response and colour of a metal", "method": {"name": "r²SCAN", "program": "dft", "known_error": "In our tests on 21 metals, its reflectance near 633 nm missed the measured one by 4 percentage points in the median, but by 19 to 28 in copper, TiN and AuAl₂, and in an earlier test by 38 in VN."}, "notes": ["The spectrum is that of independent particles, without local fields or spin–orbit coupling. The free electrons' damping isn't calculated, but taken as 0.1 eV. The transitions between bands are smeared by 0.1 eV, and their lifetimes, which would smooth peaks and dips, are left out.", "A reflectance is a flat surface's at normal incidence, and the colour is that of its mirror reflection in daylight. They and ε are means over polarisations. The film is free-standing and has that mean ε, and the sunlight is AM1.5G. The sphere is far smaller than the wavelength, and a value for a range is a mean over photon energy.", "The lowest plasmon is taken as the first energy at which ε₁ rises through zero with an ε₂ under 2, or under 5 if that zero is sharp. The strongest peak of energy loss can lie far higher. Over 8 eV ε₁ often grazes zero, so the plasmon can be many eV wide, and another zero could have counted. Its energy hasn't been tested against measurement."], "structure": {"cell": {"a": 4.381, "c": 16.409}, "sites": [["Sc", "4e", 0, 0, 0.1438], ["Rh", "4d", 0, 0.5, 0.25], ["In", "4c", 0, 0.5, 0], ["In", "4e", 0, 0, 0.352]], "relaxed_in": "r²SCAN", "starting_structure": "a calculated one from the Alexandria database"}, "values": {"unscreened_plasma_energy_of_free_electrons_eV": 4.51, "least_unscreened_plasma_energy_over_polarisations_eV": 4.39, "polarisation_of_plasmon_and_onset": "none, as they are those of the mean ε", "lowest_plasmon_eV": 12.16, "interband_onset_eV": null, "reflectance_percent": {"450 nm": 58, "550 nm": 62, "633 nm": 65, "650 nm": 65}, "permittivity_at_633_nm": {"ε1": -8.9, "ε2": 26}, "interband_ε2": {"0.5 eV": 88, "0.75 eV": 60, "1 eV": 35, "1.25 eV": 35, "1.5 eV": 34, "2 eV": 25, "3 eV": 14, "5 eV": 7.4}, "plasmonic_quality_−ε1/ε2_at_633_nm": 0.35, "colour_CIELAB": {"L*": 83, "a*": 2, "b*": 4, "C*": 5}, "sunlight_absorbed_by_an_opaque_piece_percent": 35, "daylight_through_a_10_nm_film_percent": 20, "width_of_hyperbolic_range_eV": 0.0, "absorption_of_a_small_sphere_in_water_um2_per_um3": {"400 to 700 nm": 14, "700 to 1350 nm": 4.0}, "mean_interband_ε2_from_800_to_2500_nm": 47}, "ground_state": {"method": "r²SCAN", "program": "dft", "energy_above_hull_meV_per_atom": 44, "magnetic_order": "none"}, "notes_on_the_results": {"notes": ["The free electrons' plasma energy is 4.51 eV (4.4 across c and 4.7 along c). With the transitions between bands, the lowest plasmon lies at 12.16 eV, where the mean ε₁ rises through zero and ε₂, with the free electrons' part, is 0.86.", "The mean ε₂ of the transitions between bands is already over 1 at 0.3 eV, the lowest energy that is looked at, so no onset is given. A clear window, in which it stays under 1 just above the plasmon, is looked for only where the plasmon lies under 5 eV.", "At 633 nm, depending on the polarisation, it reflects 66% across c and 63% along c, a contrast of 3 points.", "The absorption of a small sphere of it in water has no strong, clear peak between 0.5 and 5 eV, but rises to 71 μm² per μm³ by 5 eV. The sphere's plasmon needs ε₁ near −3.5 and a small ε₂.", "From 1.40 eV to 1.47 eV, ε₁ is negative for one polarisation and positive for another. But to count as hyperbolic it has to be larger in size than ε₂ in both, and no such range is 0.05 eV wide. Within that stretch it comes nearest at 1.44 eV, where ε is 0.34 + 36i across c and −9.0 + 30i along c."]}, "run_times": {"this_property": ["r²SCAN single point with independent-particle optics (8 atoms, 400 k-points, 200-point k-mesh for the optics, 122 bands, k·p interpolation between the k-points): 65 s on 4 vCPUs (AMD EPYC)."]}}